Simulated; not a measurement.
{"formula": "RbTl4F5", "space_group": "I4/m", "property": "band gap", "method": {"name": "HSE06, without phonons or spin–orbit coupling, but for the values that name the coupling", "program": "dft", "known_error": "In our tests on ten halides of Tl or Pb, HSE06 without spin–orbit coupling missed the measured gap by 0.3 eV on average, either way."}, "notes": ["The change that spin–orbit coupling makes to the gap is from HSE06 made self-consistent with it.", "In our tests on five halides of Tl or Pb, HSE06's gap with the coupling was 0.4 to 1.0 eV narrower than the measured one.", "Coordinates of k are in the reciprocal axes of the conventional cell."], "structure": {"cell": {"a": 8.83, "c": 5.58}, "sites": [["Rb", "2a", 0, 0, 0], ["Tl", "8h", 0.1998, 0.4028, 0], ["F", "2b", 0, 0, 0.5], ["F", "8h", 0.0933, 0.6935, 0]], "relaxed_in": "r²SCAN", "starting_structure": "a calculated one from the Alexandria database"}, "values": {"band_gap_eV": 3.77, "gap_type": "direct", "valence_top_at": "zone-boundary point k = (0.5, 0, 0.5)", "conduction_bottom_at": "zone-boundary point k = (0.5, 0, 0.5)", "least_direct_gap_eV": 3.77, "band_gap_with_spin_orbit_eV": 3.58, "least_direct_gap_with_spin_orbit_eV": 3.58}, "ground_state": {"method": "r²SCAN", "program": "dft", "energy_above_hull_meV_per_atom": 46, "band_gap_eV": 3.12, "band_gap_with_spin_orbit_eV": 2.92, "magnetic_order": "none"}, "run_times": {"this_property": ["HSE06 single point with band energies, 2 runs (10 atoms): 8 s (45 k-points, bands at 2 k-points) and 9 s (3×3×3 k-mesh, bands at 1 k-point) on 16 vCPUs (Intel Xeon).", "HSE06+SOC single point with band energies (10 atoms, 3×3×3 k-mesh, bands at 1 k-point): 71 s on 16 vCPUs (Intel Xeon).", "Together these used 23 vCPU-minutes."]}}